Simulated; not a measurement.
{"formula": "PdAu5Zn6", "space_group": "Immm", "property": "optical response and colour of a metal", "method": {"name": "r²SCAN", "program": "dft", "known_error": "In our tests on 21 metals, its reflectance near 633 nm missed the measured one by 4 percentage points in the median, but by 19 to 28 in copper, TiN and AuAl₂, and in an earlier test by 38 in VN."}, "notes": ["The spectrum is that of independent particles, without local fields or spin–orbit coupling. The free electrons' damping isn't calculated, but taken as 0.1 eV. The transitions between bands are smeared by 0.1 eV, and their lifetimes, which would smooth peaks and dips, are left out.", "A reflectance is a flat surface's at normal incidence, and the colour is that of its mirror reflection in daylight. They and ε are means over polarisations. The film is free-standing and has that mean ε, and the sunlight is AM1.5G. The sphere is far smaller than the wavelength, and a value for a range is a mean over photon energy.", "r²SCAN puts the filled d bands of Au too high, so any transitions from them begin too low, in a true metal by some tenths of an eV.", "The lowest plasmon is taken as the first energy at which ε₁ rises through zero with an ε₂ under 2, or under 5 if that zero is sharp. The strongest peak of energy loss can lie far higher. Over 8 eV ε₁ often grazes zero, so the plasmon can be many eV wide, and another zero could have counted. Its energy hasn't been tested against measurement."], "values": {"unscreened_plasma_energy_of_free_electrons_eV": 8.52, "least_unscreened_plasma_energy_over_polarisations_eV": 8.11, "polarisation_of_plasmon_and_onset": "none, as they are those of the mean ε", "lowest_plasmon_eV": 11.7, "interband_onset_eV": null, "reflectance_percent": {"450 nm": 55, "550 nm": 65, "633 nm": 86, "650 nm": 88}, "permittivity_at_633_nm": {"ε1": -14, "ε2": 4.7}, "interband_ε2": {"0.5 eV": 48, "0.75 eV": 25, "1 eV": 9.5, "1.25 eV": 4.8, "1.5 eV": 3.6, "2 eV": 3.9, "3 eV": 9.3, "5 eV": 4.5}, "plasmonic_quality_−ε1/ε2_at_633_nm": 3.0, "colour_CIELAB": {"L*": 86, "a*": 9, "b*": 12, "C*": 16}, "sunlight_absorbed_by_an_opaque_piece_percent": 18, "daylight_through_a_10_nm_film_percent": 45, "width_of_hyperbolic_range_eV": 0.0, "absorption_of_a_small_sphere_in_water_um2_per_um3": {"400 to 700 nm": 24, "700 to 1350 nm": 0.87}, "mean_interband_ε2_from_800_to_2500_nm": 15}, "structure": {"cell": {"a": 4.429, "b": 6.229, "c": 13.331}, "sites": [["Pd", "2a", 0, 0, 0], ["Au", "2d", 0.5, 0, 0.5], ["Au", "4i", 0, 0, 0.3315], ["Au", "4j", 0.5, 0, 0.1663], ["Zn", "4h", 0, 0.2569, 0.5], ["Zn", "8l", 0, 0.2466, 0.1629]], "relaxed_in": "r²SCAN", "starting_structure": "a calculated one from the Alexandria database"}, "ground_state": {"method": "r²SCAN", "program": "dft", "energy_above_hull_meV_per_atom": 8, "magnetic_order": "none"}, "notes_on_the_results": {"notes": ["The free electrons' plasma energy is 8.52 eV (8.7 along a, 8.7 along b and 8.1 along c). The mean ε₁ first rises through zero at 6.98 eV, but with an ε₂ of 3.4 that is too damped to count as a plasmon. With such a loss a zero counts only if its width is under a fifth of its energy, and this one's width is more than that energy. The lowest zero that is sharp, or has little loss, is the plasmon at 11.70 eV.", "Up to 8 eV, the mean ε₂ of the transitions between bands has a local peak of 9.2 at 2.9 eV. It is already over 1 at 0.3 eV, the lowest energy that is looked at, so no onset is given. A clear window, in which it stays under 1 just above the plasmon, is looked for only where the plasmon lies under 5 eV.", "At 633 nm, depending on the polarisation, it reflects 86% along a, 87% along b and 84% along c, a contrast of 3 points.", "The absorption of a small sphere of it in water has no strong, clear peak between 0.5 and 5 eV, but rises to 99 μm² per μm³ by 5 eV. The sphere's plasmon needs ε₁ near −3.5 and a small ε₂."]}, "run_times": {"this_property": ["r²SCAN single point with independent-particle optics (12 atoms, 320 k-points, 160-point k-mesh for the optics, 156 bands, k·p interpolation between the k-points): 3.0 min on 4 vCPUs (AMD EPYC)."]}}